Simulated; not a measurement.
{"film": "amorphous MgAl₂O₄", "guest": "Os", "charge": "+1", "method": "Plane-wave PAW DFT in our DFT code, at Γ, in fixed periodic cells with one added atom of the guest. Many starts were proposed by a learned potential, and r²SCAN found every structure here, with a cutoff of 330 eV, coarse grids and a held total spin. Energies are single points at those structures, with a free spin and the program's search for lower electronic states, in r²SCAN, r²SCAN+rVV10 and PBEsol at 570 eV, and in HSE06 and DD-PBE0 at 510 eV. (The cutoffs are smooth, and the program's warnings quote their upper ends, 10% higher.) Another method may prefer another site, spin or path than r²SCAN's. DD-PBE0 is PBE0 with 1/ε∞ of exact exchange, here 0.36. A full shell with a wide gap was tested for a magnetic state only in r²SCAN. There is no spin–orbit coupling, and no thermal or zero-point term. A cell's highest filled and lowest empty Kohn–Sham levels are given where they lie at the guest, shifted for its images, which can put them outside the gap.", "cells": "The film is modelled by 6 periodic cells, with no surface, which were chosen from 8 for a low energy and a wide gap. First the learned potential PET-MAD-S 1.6 quenched them from the melt at a median rate of about 60 K/ps, with springs to keep hot anions from pairing. r²SCAN, in an earlier build of our DFT code, then aged each by keeping whichever of over 100 local disturbances lowered it, and r²SCAN+rVV10 relaxed it to zero stress. This record uses 2 of them.", "check_against_measurements": "This film and charge haven't been checked. In the method's main check, which it missed, singly charged ions' barriers in SiO₂ and As₂Se₃ were about a quarter too low. Six looser comparisons were from 56% too low to 31% too high, and four disputed or doubtful measurements were missed by factors of 2 to 9.", "known_errors": "Cells' barriers scatter by a median 21% of their mean. A missed chain leaves a barrier too high, and a missed site too low. Searched twice as hard from another seed, 11 barriers under 2.8 eV moved by a mean of 7% (37% at worst). Higher ones are usually too high: 11 moved by a mean of 12% (39% at worst), mostly downwards. The RPA, at r²SCAN's structures, differed from 113 full shells' barriers by a mean of 4%, and VASP's r²SCAN from 14 barriers by 1%. In cells four times as large, 9 barriers at charge +1 moved by a mean of 1.4%, and 3 other saddles weren't found again. Real films have rarer and deeper traps, and other defects, than a few small cells do.", "film_alone": {"atoms_in_a_cell": {"Al": 30, "Mg": 15, "O": 60}, "density_g_per_cm3": 3.11, "r²SCAN_permittivity_at_Γ_as_a_median_of_three_cells": {"static": 8.49, "optical": 2.79}, "gap_at_Γ_eV": {"r²SCAN": 4.29, "r²SCAN+rVV10": 4.22, "PBEsol": 3.54, "HSE06": 5.33, "DD-PBE0": 7.17}}, "definitions": "A cell's barrier is the highest top on the lowest chain of hops found that takes the guest from its lowest site to a site at least 10 Å away, and counts from the lowest site. The search, in r²SCAN, pulled the guest from the low sites in many directions, ran elastic bands between some of them, converged the saddles that mattered, and relaxed to both sides of each. The other methods were run only at the first site and r²SCAN's one or two highest tops, so they can miss their own highest. It's that atom's own barrier, with no field and no other defect. The charge is the whole cell's, and the barrier has no correction for its images. The film's strain energy is that of its atoms as they stand, with the guest taken away, over the untouched film. Its lasting change compares the last site with the first, each emptied and relaxed. Two of the film's atoms count as bonded up to 0.33 Å over their covalent radii's sum, unless both are Si, Ge, B or P and they share two or more N, O or C neighbours. A bond is listed as broken or made only if their distance also changes by over 0.5 Å, and a metal's contacts with metals, Si or Ge aren't listed.", "this_charge's_mean_energy_over_the_stablest_at_mid-gap_eV": {"r²SCAN": 0.0, "HSE06": 0.17}, "mean_barrier_eV": {"r²SCAN": 2.52, "r²SCAN+rVV10": 2.52, "PBEsol": 2.57, "HSE06": 2.67, "DD-PBE0": 2.74}, "methods_spread_percent_of_r²SCAN's": 9, "methods_agree_on_the_cells'_order": true, "rates": {"about": "log₁₀ of the rate a second of such a move, from each method's mean barrier, with an assumed prefactor of 10¹³ a second, no field, and the film and the charge unchanged. An error of 0.2 eV is 1.5 powers of ten at 400 °C.", "100 °C": {"r²SCAN": -21.0, "r²SCAN+rVV10": -21.0, "PBEsol": -21.7, "HSE06": -23.1, "DD-PBE0": -24.0, "r²SCAN's_slowest_and_fastest_cells": [-24.0, -18.1]}, "400 °C": {"r²SCAN": -5.9, "r²SCAN+rVV10": -5.9, "PBEsol": -6.2, "HSE06": -7.0, "DD-PBE0": -7.5, "r²SCAN's_slowest_and_fastest_cells": [-7.5, -4.2]}}, "by_cell": {"cell 1": {"search": "6 paths that a learned potential proposed, 292 pulls and 13 bands met 158 sites and 46 converged saddles, in 11,039 force calls, of which the last 4,246 gained little or nothing.", "barrier_eV": {"r²SCAN": 2.74, "r²SCAN+rVV10": 2.72, "PBEsol": 2.66, "HSE06": 2.98, "DD-PBE0": 3.13}, "r²SCAN": {"lowest_site": {"film's_bonds_changed": {"broken": {"Al–O": 2, "Mg–O": 1}, "made": {"Al–O": 3, "Mg–O": 4}}, "neighbours_Å": "O 2.01, O 2.06, O 2.10, O 2.21, Al 2.41", "guest's_Bader_charge_e": 0.27, "cell's_moment_μB": 1.0, "guest's_Hirshfeld_moment_μB": 0.81, "highest_filled_level": {"over_the_film's_valence_edge_eV": 1.73, "share_on_the_guest": 0.69}, "lowest_empty_level": {"over_the_film's_valence_edge_eV": 2.89, "share_on_the_guest": 0.69}, "film's_strain_energy_eV": 3.96, "atoms_within_3.6_Å_of_the_guest_xyz": "O 1.13 0.75 1.48; O -0.10 -2.00 0.48; O -0.33 2.07 -0.15; O -1.02 -0.27 -1.94; Al 1.10 -0.79 -1.99; Al 0.12 2.19 1.55; Mg 1.31 2.14 -1.31; Al 0.80 -1.97 2.03; Mg -1.83 1.89 -1.37; Al -2.65 -0.79 -1.42; O 1.30 0.83 -2.83; O 2.42 -1.60 1.48; Mg 3.07 0.40 1.23; O 2.53 -1.67 -1.48; Al -1.53 -3.05 0.44; O -3.30 0.69 -0.68; O -0.17 -1.28 3.31; O -2.77 -2.24 -0.45"}, "highest_top": {"distance_from_the_lowest_site_Å": 4.8, "film's_bonds_changed_since_then": {"broken": {"Al–O": 7, "Mg–O": 7}, "made": {"Al–O": 4, "Mg–O": 5}}, "neighbours_Å": "O 1.78, O 1.87, Al 2.38, Al 2.43", "guest's_Bader_charge_e": 0.06, "cell's_moment_μB": 1.0, "guest's_Hirshfeld_moment_μB": 0.67, "highest_filled_level": {"over_the_film's_valence_edge_eV": 1.16, "share_on_the_guest": 0.73}, "lowest_empty_level": {"over_the_film's_valence_edge_eV": 2.67, "share_on_the_guest": 0.56}, "film's_strain_energy_eV": 8.25, "atoms_within_3.6_Å_of_the_guest_xyz": "O -0.54 1.31 -1.08; O 0.59 -1.43 1.05; Al 1.94 0.93 1.01; Al -1.48 -1.76 -0.78; O -2.92 0.40 -0.07; O 1.45 0.65 2.64; Al -2.40 0.83 -1.80; O -1.82 0.24 2.55; O 2.04 2.43 0.14; Mg 0.98 2.58 -1.64; O -2.15 -0.99 -2.18; Mg -0.10 -0.53 3.20; O -0.51 -3.19 -0.62; O -2.53 -2.10 0.63; Al -0.20 -3.15 1.25; Al -3.03 -0.60 1.60; O 3.39 -0.08 0.87"}, "hops": [{"top_eV": 1.88, "top_is": "the highest point of a pull or a band, as no saddle converged", "neighbours_at_the_top_Å": "O 1.98, O 2.09, O 2.27, O 2.28, O 2.29, Al 2.47, Al 2.50", "next_site_eV": 0.17, "neighbours_there_Å": "O 2.00, O 2.08, O 2.15, O 2.19, Al 2.43", "guest_moves_Å": 0.1, "film's_largest_move_Å": 0.9, "lesser_sites_passed": 1}, {"top_eV": 2.31, "neighbours_at_the_top_Å": "O 2.07, O 2.15, O 2.35, Al 2.57, Al 2.98", "next_site_eV": 1.02, "neighbours_there_Å": "O 1.94, O 2.12, O 2.19, O 2.23, Al 2.40, O 2.64", "guest_moves_Å": 2.9, "film's_largest_move_Å": 1.0, "lesser_sites_passed": 6}, {"top_eV": 2.23, "neighbours_at_the_top_Å": "O 1.94, O 2.13, O 2.15, Al 2.29", "next_site_eV": 1.3, "neighbours_there_Å": "O 2.00, O 2.03, O 2.13, O 2.17, Al 2.27", "guest_moves_Å": 1.6, "film's_largest_move_Å": 2.0, "lesser_sites_passed": 2}, {"top_eV": 2.74, "neighbours_at_the_top_Å": "O 1.78, O 1.87, Al 2.38, Al 2.43", "next_site_eV": 0.31, "neighbours_there_Å": "O 2.01, O 2.10, O 2.13, O 2.19, Al 2.43, Al 2.55", "guest_moves_Å": 2.6, "film's_largest_move_Å": 1.7, "lesser_sites_passed": 2}, {"top_eV": 2.09, "neighbours_at_the_top_Å": "O 2.03, O 2.13, O 2.17, Al 2.41, O 2.44, O 2.47", "next_site_eV": 0.82, "neighbours_there_Å": "O 2.00, O 2.05, O 2.11, O 2.29, Al 2.46", "guest_moves_Å": 2.9, "film's_largest_move_Å": 1.3, "lesser_sites_passed": 5}, {"top_eV": 2.65, "neighbours_at_the_top_Å": "O 1.78, O 1.96, Al 2.43, Mg 2.46, Mg 3.23", "next_site_eV": 2.41, "neighbours_there_Å": "O 1.77, O 1.88, Al 2.35, Mg 2.39", "guest_moves_Å": 2.1, "film's_largest_move_Å": 1.0, "lesser_sites_passed": 3}], "film's_bonds_changed_at_the_end": {"broken": {"Al–O": 4, "Mg–O": 5}, "made": {"Al–O": 4, "Mg–O": 5}}, "lasting_change_in_the_film_eV": -0.31}}, "cell 2": {"search": "9 paths that a learned potential proposed, 271 pulls and 16 bands met 147 sites and 41 converged saddles, in 10,235 force calls, of which the last 3,721 gained little or nothing.", "barrier_eV": {"r²SCAN": 2.3, "r²SCAN+rVV10": 2.31, "PBEsol": 2.48, "HSE06": 2.36, "DD-PBE0": 2.36}, "r²SCAN": {"lowest_site": {"film's_bonds_changed": {"broken": {"Mg–O": 1}, "made": {"Mg–O": 2}}, "neighbours_Å": "O 2.00, O 2.01, O 2.13, O 2.23, Al 2.53", "guest's_Bader_charge_e": 0.28, "cell's_moment_μB": 1.0, "guest's_Hirshfeld_moment_μB": 0.84, "highest_filled_level": {"over_the_film's_valence_edge_eV": 1.4, "share_on_the_guest": 0.64}, "lowest_empty_level": {"over_the_film's_valence_edge_eV": 2.44, "share_on_the_guest": 0.73}, "film's_strain_energy_eV": 2.77, "atoms_within_3.6_Å_of_the_guest_xyz": "O -0.90 0.35 -1.75; O -1.56 0.64 1.10; O 1.17 -1.01 -1.46; O 0.97 0.69 1.88; Al 0.89 -2.36 -0.18; Al -0.41 1.87 1.69; Al -0.65 -1.44 -2.22; Mg 2.34 0.63 -1.44; Al 0.82 -0.68 2.98; Mg -2.85 0.37 -1.35; Al -0.13 1.54 -2.86; O -0.85 -1.36 2.86; O -0.41 -3.00 -1.33; O -0.45 3.24 0.71; O -2.48 -2.19 0.63; Al -2.09 0.08 2.82; Al -1.31 -2.73 1.79; O 3.56 0.14 0.18"}, "highest_top": {"distance_from_the_lowest_site_Å": 6.1, "film's_bonds_changed_since_then": {"broken": {"Mg–O": 3}, "made": {"Mg–O": 1}}, "neighbours_Å": "O 2.08, O 2.10, O 2.15, Al 2.42", "guest's_Bader_charge_e": 0.31, "cell's_moment_μB": 1.0, "guest's_Hirshfeld_moment_μB": 0.81, "highest_filled_level": {"over_the_film's_valence_edge_eV": 1.76, "share_on_the_guest": 0.7}, "lowest_empty_level": {"over_the_film's_valence_edge_eV": 2.97, "share_on_the_guest": 0.68}, "film's_strain_energy_eV": 3.0, "atoms_within_3.6_Å_of_the_guest_xyz": "O -1.46 1.02 1.08; O 1.85 -0.96 0.20; O -1.21 0.23 -1.76; Al -1.35 -1.11 1.68; O 0.17 -2.45 -1.24; Mg -2.33 1.40 -0.64; Al 1.71 -1.64 -1.49; Al -0.23 1.93 2.13; O 0.68 0.47 2.82; Mg 1.53 -1.44 2.26; O 1.27 -0.57 -2.78; O -0.27 -2.57 1.79; Al -0.04 0.52 -3.12; O -2.81 -1.71 0.86; Al -0.32 -3.38 0.18; Al 3.41 -0.12 0.36; O 1.15 2.91 1.67"}, "hops": [{"top_eV": 2.03, "neighbours_at_the_top_Å": "O 1.88, O 1.93, Mg 2.57, O 2.58", "next_site_eV": 1.19, "neighbours_there_Å": "O 2.01, O 2.03, O 2.29, O 2.32, Mg 2.70", "guest_moves_Å": 3.9, "film's_largest_move_Å": 1.0, "lesser_sites_passed": 1}, {"top_eV": 2.03, "neighbours_at_the_top_Å": "O 2.08, O 2.26, O 2.38, O 2.40, Al 2.55, Mg 2.79", "next_site_eV": 0.97, "neighbours_there_Å": "O 2.11, O 2.18, O 2.19, O 2.36, Al 2.45, Mg 2.58", "guest_moves_Å": 1.5, "film's_largest_move_Å": 1.0}, {"top_eV": 2.3, "neighbours_at_the_top_Å": "O 1.99, O 2.05, O 2.37, O 2.46, Al 2.77", "next_site_eV": 1.43, "neighbours_there_Å": "O 2.11, O 2.11, O 2.13, O 2.14, Al 2.39, Al 2.51", "guest_moves_Å": 2.4, "film's_largest_move_Å": 0.9, "lesser_sites_passed": 2}, {"top_eV": 2.3, "neighbours_at_the_top_Å": "O 2.08, O 2.10, O 2.15, Al 2.42", "next_site_eV": 1.27, "neighbours_there_Å": "O 2.07, O 2.08, O 2.17, O 2.31, Al 2.45, O 2.54", "guest_moves_Å": 3.4, "film's_largest_move_Å": 0.8, "lesser_sites_passed": 4}, {"top_eV": 2.17, "neighbours_at_the_top_Å": "O 2.13, O 2.15, O 2.27, O 2.33, Al 2.37, Al 2.48, O 2.61", "next_site_eV": 0.14, "neighbours_there_Å": "O 1.99, O 2.09, O 2.09, O 2.41, Al 2.41", "guest_moves_Å": 2.8, "film's_largest_move_Å": 0.8, "lesser_sites_passed": 2}, {"top_eV": 1.02, "neighbours_at_the_top_Å": "O 2.02, O 2.09, O 2.12, Al 2.43, Mg 2.55, O 2.66", "next_site_eV": 0.0, "neighbours_there_Å": "O 2.00, O 2.01, O 2.13, O 2.23, Al 2.53", "guest_moves_Å": 0.9, "film's_largest_move_Å": 0.8}], "film's_bonds_changed_at_the_end": "none", "lasting_change_in_the_film_eV": 0.0}}}, "doubts": ["Some of these results are doubtful; see the notes after them."], "notes_on_the_results": {"doubts": ["At the highest top in cell 2, the state in HSE06 and DD-PBE0 has a moment of about 3 μB, but the structure was found with 1."]}, "run_times": ["further relaxations at one charge, in r²SCAN at the searches' cutoff, in our DFT code, 2 runs (106 atoms): 114 to 132 s each on one H100.", "a stretch of the search for hops, in r²SCAN at the searches' cutoff, in our DFT code, 4 runs (106 atoms): 828 to 1,601 s each on one H100.", "searches for saddles and their ends with a learned potential, and not DFT, 4 runs (106 atoms): 464 to 633 s each on one shared H100.", "saddles from proposed paths, in r²SCAN at the searches' cutoff, in our DFT code, 2 runs (106 atoms): 289 to 475 s each on one H100.", "bands that could complete a lower chain, in r²SCAN at the searches' cutoff, in our DFT code, 2 runs (106 atoms): 74 to 99 s each on one H100.", "single points in r²SCAN, with the search for lower states, in our DFT code, 7 runs (105 to 106 atoms): 43 to 1,027 s each on 8 vCPUs (AMD EPYC 9755).", "single points in r²SCAN, then r²SCAN+rVV10, then PBEsol, with the search for lower states, in our DFT code, 6 runs (106 atoms): 222 to 608 s each on 8 vCPUs (AMD EPYC 9755).", "single points in HSE06, then DD-PBE0, with the search for lower states, in our DFT code, 6 runs (106 atoms): 34 to 48 s each on one H100.", "relaxations of the film with the guest taken out, in r²SCAN at the searches' cutoff, in our DFT code, 2 runs (105 atoms): 189 to 294 s each on 4 vCPUs (AMD EPYC 9755)."]}